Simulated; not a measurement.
{"formula": "MnSO4·H2O", "space_group": "C2/c", "property": "band gap and magnetic moments under pressure", "method": {"name": "r²SCAN+U (U = 1.7 eV on Mn), from cells of slightly less and more volume with the shape and atoms relaxed, at 0 K", "program": "dft", "known_error": "In our tests of r²SCAN on nine mostly stiff crystals without moments, the gap's dE/d ln V was on average 1.0 eV from the measured one and its dE/dP 7 meV per GPa, though a soft crystal's error per GPa can be many times that, and those tests say nothing of a magnet's slopes."}, "notes": ["The remaining notes are on the crystal's structure and ground state.", "In our tests on oxides of divalent Mn or Ni, the gap in r²SCAN with a U was mostly too narrow, by up to 1.8 eV.", "r²SCAN+U can choose the wrong magnetic order, or give one to a crystal that really has none."], "values": {"gap_slope_with_pressure_meV_per_GPa": 25.7, "gap_slope_with_log_volume_eV": -1.05, "least_direct_gap_slope_with_log_volume_eV": -1.25, "log_moment_slope_with_log_volume": 0.02, "hydrostatic_bulk_modulus_GPa": 40.9}, "structure": {"cell": {"a": 6.924, "b": 7.915, "c": 7.806, "beta": 115.56}, "sites": [["Mn", "4c", 0.25, 0.25, 0], ["H", "8f", 0.09, 0.0341, 0.7111], ["S", "4e", 0, 0.4107, 0.25], ["O", "4e", 0, 0.8935, 0.25], ["O", "8f", 0.0186, 0.3047, 0.1032], ["O", "8f", 0.193, 0.4791, 0.8365]], "relaxed_in": "r²SCAN+U (U = 1.7 eV on Mn)", "starting_structure": "a measured one from the Crystallography Open Database"}, "ground_state": {"method": "r²SCAN+U", "program": "dft", "energy_above_hull_meV_per_atom": 0, "band_gap_eV": 4.51, "magnetic_order": "antiferromagnetic"}, "notes_on_the_results": {"notes": ["With 2% less and more volume (steps of 0.02 in ln V), and the shape and atoms relaxed, in the same magnetic order, the pressure changes by +0.86 and −0.78 GPa, which is a bulk modulus of 40.9 GPa. Each 1% of volume changes a by 0.02%, b by 0.48% and c by 0.30%, and the angles too.", "The r²SCAN+U gap changes by +22 meV when squeezed and by −20 meV when stretched, so dE/d ln V is −1.05 eV and dE/dP is 25.7 meV per GPa.", "The least direct gap changes by +26 meV when squeezed and by −24 meV when stretched, so its dE/d ln V is −1.25 eV and its dE/dP is 30.6 meV per GPa.", "The integral of the spin density's size, which is 0.55 μB per atom, changes by −0.05% when squeezed and by +0.05% when stretched, so d ln m/d ln V is 0.02."]}, "run_times": {"this_property": ["r²SCAN+U relaxation in a fixed cell, 7 runs (36 atoms, 120 k-points, spin-polarised): from 41 s (2 steps) to 1.9 min (5 steps) on 16 vCPUs (AMD EPYC), summing to 7.2 min.", "r²SCAN+U single point with band energies, 3 runs (36 atoms, 120 k-points, bands at 39 k-points, spin-polarised): 31 to 42 s each on 16 vCPUs (AMD EPYC), summing to 1.8 min.", "Together these used 2.4 vCPU-hours."]}}